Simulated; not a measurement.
{"formula": "BiGeSbO6", "space_group": "P312", "property": "refractive index and optical absorption", "method": {"name": "r²SCAN with spin–orbit coupling, by independent particles, with the shift that would give HSE06's gap without the coupling, and without excitons, local fields or phonons", "program": "dft", "known_error": "In our tests it missed 15 measured gaps of compounds of Tl, Pb or Bi by 0.4 eV on average, mostly too low, and eight refractive indices were 4% too high."}, "notes": ["Each transition is smeared by 0.1 eV, which limits how well an onset is placed.", "The remaining notes are on the crystal's structure and ground state.", "With spin–orbit coupling a gap in r²SCAN is usually too narrow, so it needn't be nearer the real one than the gap without."], "values": {"refractive_index_at_long_wavelengths": 2.14, "electronic_permittivity": 4.57, "refractive_index_at_589_nm": 2.22, "refractive_index_at_589_nm_by_polarisation": {"across c": 2.21, "along c": 2.23}, "birefringence_at_long_wavelengths": 0.014, "birefringence_at_589_nm": 0.022, "abbe_number": 19, "onset_of_direct_absorption_at_1_per_μm_eV": 3.57, "onset_above_band_gap_eV": 0.34, "onset_of_direct_absorption_at_10_per_μm_eV": 3.97, "direct_absorption_at_589_nm_per_μm": 0, "efficiency_of_an_ideal_solar_cell_0.5_μm_thick_by_direct_absorption_percent": 0.8}, "structure": {"cell": {"a": 5.139, "c": 5.016}, "sites": [["Bi", "1a", 0, 0, 0], ["Ge", "1d", "1/3", "2/3", 0.5], ["Sb", "1f", "2/3", "1/3", 0.5], ["O", "6l", 0.0118, 0.3778, 0.2868]], "relaxed_in": "r²SCAN", "starting_structure": "a calculated one, made by putting other elements into a structure from the Materials Project or the Crystallography Open Database and relaxing it with the learned potential PET-OMat"}, "ground_state": {"method": "r²SCAN", "program": "dft", "energy_above_hull_meV_per_atom": 4, "magnetic_order": "none"}, "notes_on_the_results": {"notes": ["Every transition is moved up by 0.73 eV, which without the coupling would make the least direct gap 4.18 eV, as in HSE06. The coupling narrows r²SCAN's least direct gap by 0.61 eV, to 2.84 eV, which the shift makes 3.57 eV. It narrows r²SCAN's band gap by 0.50 eV, and the same change turns the 3.74 eV in HSE06 into 3.24 eV.", "The polarisations' onsets lie close together: their spread, from where one reaches 1 per μm to where all do, is 0.03 eV.", "Up to 11 eV, the mean ε₂, smoothed, has a peak of 5.4 at 5.9 eV.", "Without the coupling, by the same functional and shift, absorption would reach 1 per μm at 4.23 eV, which is 0.49 eV above its band gap of 3.74 eV; the spread between polarisations would be 0.29 eV; the index at 589 nm would be 2.15; the Abbe number would be 25.8; a film's efficiency would be 0.0%.", "The remaining notes are on the crystal's structure and ground state.", "Without spin–orbit coupling, a wide gap in r²SCAN of an oxide of Bi is typically within about 10% of the measured edge of absorption."]}, "run_times": {"this_property": ["r²SCAN single point (9 atoms, 96 k-points): 7 s on 4 vCPUs (AMD EPYC).", "HSE06 single point with band energies (9 atoms, 4×4×4 k-mesh, bands at 3 k-points): 19 s on 16 vCPUs (AMD EPYC).", "r²SCAN+SOC single point with band energies (9 atoms, 96 k-points, with a search for the band edges over many further k-points): 13 s on 16 vCPUs (AMD EPYC).", "r²SCAN+SOC single point with independent-particle optics (9 atoms, 150 k-points, 18,750-point k-mesh for the optics, 54 empty bands): 13 min on 32 vCPUs (AMD EPYC).", "r²SCAN single point with independent-particle optics (9 atoms, 150 k-points, 18,750-point k-mesh for the optics, 27 empty bands): 3.3 min on 16 vCPUs (AMD EPYC).", "r²SCAN single point with independent-particle optics (9 atoms, 150 k-points, 27 empty bands): 98 s on 4 vCPUs (AMD EPYC).", "Together these used 8.0 vCPU-hours."]}}